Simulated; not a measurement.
{"material": "amorphous Zn₄₆In₃₅Sn₁₉ oxide", "nominal_atomic_percent": {"In": 14.8, "O": 57.72, "Sn": 8.03, "Zn": 19.45}, "how_its_cells_were_made": "The learned potential PET-MAD-S 1.6 cooled 6 melts of about 99 atoms (starting temperature 2700 to 3800 K) at 60 to 83 K/ps, with its pressure corrected to DFT's, to 45% of their starting temperature, and then to 300 K in a few ps. VASP, in r²SCAN+rVV10 without spin, then relaxed each glass's atoms and volume at 0 K. Springs kept the hot anions from pairing. So fast a quench leaves more disorder than a real glass has, and the composition may really crystallise or unmix.", "cells": 6, "density": {"method": "The volume that VASP's r²SCAN+rVV10 gave after the learned potential's quench.", "known_error": "It was 4% from the measured density (root mean square) in 45 oxide glasses and dense films.", "g_per_cm3": 6.4}, "thermal_conductivity": {"method": "Calculated by the harmonic theory of Allen and Feldman, in r²SCAN+rVV10 without spin, by our plane-wave PAW DFT code. That relaxed each cell's atoms again at its volume, to 0.003 eV/Å, and found its force constants by perturbation theory, at 500 eV and Γ. They were interpolated to 4×4×4 wavevectors, with the long-ranged forces of the Born charges. A mode's diffusivity sums its couplings to the others by the heat flux, and we gave that sum's delta function a Gaussian's standard deviation of 0.95 to 1 meV, which is four spacings of the lower half of the modes. The modes have Bose–Einstein statistics, and the structure is frozen at every temperature. Anharmonicity, the long free paths of sound waves, any electrons' heat and a film's interfaces are left out.", "known_error": "It usually reads low, and it failed its check on films. For about 55 bulk oxide glasses at room temperature, it gave a median 0.8 of the measured value, and 0.65 to 1.1 for eight in ten. About a quarter of those were measured as diffusivities, which we multiplied by our own heat capacities. For 19 oxide and nitride films the median was 0.8 too, but that range was 0.5 to 1.6, and it predicted the changes between one laboratory's films no better than assuming none. In–Zn and In–Ga–Zn oxides read 0.45 to 0.75, and no oxide of Hf or Zr could be checked. Other temperatures are nearly unchecked, and the cold values can be much lower still, as Si₃N₄'s was at 100 K.", "numerical_tests": "In tests on three to fourteen oxide cells each, other k-points, a higher cutoff or HSE06 moved the value at 300 K by under 2%. Twice the atoms moved Al₂O₃'s by 2%, and SiO₂'s by −1 ± 8%. VASP's force constants, with our own sum, agreed within 3% in two cells.", "cautions": ["Some of these results are doubtful; see the notes after them."], "at_300_k_w_per_m_k": 0.786, "its_standard_error_over_the_cells": 0.008, "by_cell_at_300_k_w_per_m_k": {"1": 0.793, "2": 0.788, "3": 0.751, "4": 0.779, "5": 0.812, "6": 0.79}, "thermal_diffusivity_at_300_k_mm2_per_s": 0.301, "by_temperature_w_per_m_k": {"100 K": 0.448, "150 K": 0.585, "200 K": 0.679, "250 K": 0.742, "300 K": 0.786, "400 K": 0.838, "500 K": 0.865, "600 K": 0.882}, "notes_on_the_results": {"cautions": ["In cell 3, the Bragg reflections are near or over our limit for a glass, so there may be some crystalline order."]}}, "minimum_thermal_conductivity": {"method": "Cahill and Pohl's formula, for comparison, with the speeds of sound from Voigt's averages of VASP's r²SCAN+rVV10 elastic constants. For those a learned potential proposed how the ions follow a strain.", "known_error": "For about 75 oxides and nitrides, the value at 300 K was a median 1.0 times the measured one, and 0.7 to 1.6 for eight in ten. Such cells' Young's moduli average about a fifth under the measured ones, so the speeds are probably a tenth low.", "longitudinal_and_transverse_speeds_km_per_s": [5.13, 2.55], "at_300_k_w_per_m_k": 0.94, "at_high_temperature_w_per_m_k": 1.1}, "thermodynamics": {"method": "Our harmonic sums over the same r²SCAN+rVV10 modes of our DFT code, at constant volume.", "known_error": "They weren't checked against measurements. They leave out anharmonicity, expansion, the glass transition and the configurational entropy.", "heat_capacity_j_per_g_k": {"100 K": 0.186, "150 K": 0.269, "200 K": 0.331, "250 K": 0.376, "300 K": 0.408, "400 K": 0.447, "500 K": 0.469, "600 K": 0.482}, "vibrational_entropy_at_300_k_j_per_k_and_mole_of_atoms": 22.3, "zero_point_energy_mev_per_atom": 60.7}, "vibrations": {"method": "Our sums over the same harmonic r²SCAN+rVV10 modes and Allen–Feldman diffusivities of our DFT code, with the cells pooled. A participation ratio is 1 where all atoms share a mode's energy equally.", "known_error": "They weren't checked against measurements. In four cells of various glasses, VASP's wavenumbers agreed within about 5 cm⁻¹ (root mean square). So small a cell describes the lowest band poorly, and overstates a localised mode's participation ratio.", "columns": ["per cent of the modes", "their mean diffusivity in mm²/s", "per cent of the conductivity at 300 K", "their mean participation ratio at Γ", "per cent of the infrared intensity at Γ, by the Born charges of every cell"], "by_wavenumber_per_cm": {"0 to 50": [1.7, 0.853, 6.1, 0.12, 0.3], "50 to 100": [10.0, 0.432, 18.0, 0.28, 1.4], "100 to 150": [12.9, 0.389, 20.4, 0.33, 2.0], "150 to 200": [9.9, 0.366, 14.3, 0.36, 3.7], "200 to 250": [8.6, 0.27, 8.9, 0.37, 5.7], "250 to 300": [7.0, 0.173, 4.4, 0.32, 8.0], "300 to 350": [6.1, 0.189, 4.0, 0.27, 13.0], "350 to 400": [6.6, 0.224, 4.8, 0.25, 17.6], "400 to 450": [7.0, 0.25, 5.2, 0.27, 17.9], "450 to 500": [6.8, 0.259, 4.9, 0.27, 10.6], "500 to 550": [6.8, 0.232, 4.0, 0.26, 7.3], "550 to 600": [6.4, 0.194, 2.9, 0.23, 4.9], "600 to 650": [4.9, 0.147, 1.5, 0.15, 3.8], "650 to 700": [3.5, 0.084, 0.6, 0.09, 2.6], "700 to 750": [1.3, 0.037, 0.1, 0.05, 1.0], "750 to 800": [0.5, 0.012, 0.0, 0.02, 0.5]}}, "dielectric_response": {"method": "Perturbation theory in r²SCAN+rVV10 by our DFT code, on a shifted 2×2×2 mesh, with the ions' part from the harmonic modes at Γ. One soft mode can dominate that part in a cell, so these are medians over every cell.", "known_error": "These weren't themselves checked against measurements. In 356 oxide cells both constants were a median 2% above those of a method in VASP, whose static constant erred by about 25% against measured oxides. That one was 1.6 to 1.8 times too high for five of nine films with much La or Zr, and only 0.4 to 0.6 of the four highest measured constants, those of Nb₂O₅, SrTa₂O₆, LaLuO₃ and a bismuth borate.", "electronic_dielectric_constant": 4.45, "static_dielectric_constant": 14.8, "mean_born_charges_e": {"In": 3.25, "O": -2.12, "Sn": 3.97, "Zn": 2.16}}, "run_times": ["r²SCAN+rVV10 relaxation, perturbation theory with a field and Allen–Feldman sums in our DFT code, 6 runs (97 to 104 atoms): 589 to 1,276 s each on 16 vCPUs (AMD EPYC)."]}